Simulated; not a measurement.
{"formula": "In4AsP3", "space_group": "P-43m", "property": "point defect", "of": {"defect": "Se on P's site"}, "method": {"name": "r²SCAN+rVV10 supercell at one k-point, searched from several starting structures in PBEsol, corrected for its size, and set against HSE06's band edges, with the energies of the states that are stable or nearly so from a larger supercell of 96 atoms", "program": "VASP 6.6.1, with our DFT code for the band edges and the permittivity, and pydefect 0.10.1 for the correction", "known_error": "Twenty donors' levels were 0.15 eV from measured ones on average, but the seven deeper than 0.1 eV were 0.4 off and the worst 1.4; formation energies were 0.5 eV off for Schottky and Frenkel pairs, nearly all in halides, and a like calculation of neutral oxygen vacancies was 0.8 eV off; those tests had no larger supercell."}, "notes": ["Charges from +3 to −3 were calculated, in a supercell of 48 atoms whose images lie 10.3 Å apart. There, at one mean-value k-point, away from Γ, VASP relaxed 22 defect structures with PBEsol, and then, with r²SCAN+rVV10, the best at each charge that the defect held. A relaxation stops, often at its first step in the second functional, once it is predicted to gain under 4 meV more in the first or 8 meV in the second, and that gain is counted. One that runs out of steps may have up to 50 meV left. The size correction (after Kumagai and Oba) uses a static permittivity of 13.1.", "A DX centre isn't ruled out, since the search has missed that deep state of charge −1 in other such donors. Only the nearest neighbours are listed, so longer bonds may be left out."], "caution": "Some of these results are doubtful; see the notes after them.", "values": {"host_band_gap_eV": 1.14, "stable_charges": [1, 0], "further_charges_may_be_stable": true, "transition_levels": [{"charges": "+1/0", "above_valence_band_eV": 1.14, "below_conduction_band_eV": 0.01, "kind": "shallow donor"}], "formation_energy_with_fermi_level_at_valence_band_top_eV": {"+1": -0.75, "0": 0.39}, "formation_energy_with_fermi_level_in_mid_gap_eV": -0.18, "growth_for_these_energies": {"favours_the_defect": "most", "chemical_potentials_from_elements_at_0_K_eV": {"Se": -0.73, "P": -0.13}, "in_equilibrium_with": ["solid InAs from the Materials Project", "solid InSe from the Materials Project"]}}, "structure": {"cell": {"a": 5.934}, "sites": [["In", "4e", 0.2539, 0.2539, 0.2539], ["As", "1a", 0, 0, 0], ["P", "3c", 0, 0.5, 0.5]], "relaxed_in": "r²SCAN+rVV10", "starting_structure": "an ordered model of a disordered alloy, made by putting other elements into a structure from the Materials Project or the Crystallography Open Database and relaxing it with the learned potential PET-OMat"}, "ground_state": {"method": "r²SCAN+rVV10", "program": "our DFT code", "energy_above_hull_meV_per_atom": 4, "magnetic_order": "none"}, "notes_on_the_results": {"notes": ["Aligned by the mean electrostatic potential, HSE06's valence-band top lies 0.21 eV below r²SCAN+rVV10's, and its conduction-band bottom 0.13 eV above r²SCAN+rVV10's, whose gap is 0.81 eV with the supercell's settings. Unless it is said below, a deep level stays put while those edges move, so its depth changes by that edge's shift.", "With r²SCAN+rVV10, VASP also relaxed the states that are stable or nearly so in a larger supercell, of 96 atoms whose images lie 14.5 Å apart, and corrected them likewise. That changed their energies by −0.01 eV at +1. The results include those changes, while the structures and any other state's energy are the first cell's. Counting from the valence-band top, the first cell alone gave (+1/0) shallow, under 0.01 eV from the conduction-band bottom by a hydrogen-like model.", "The level (+1/0) is shallow: no deeper state of its electron was found by a search that began in PBEsol, and a hydrogen-like model with a calculated band mass of 0.083 free-electron masses binds it by under 0.01 eV.", "At a charge of +1, it has 4 In at 2.71 Å, where P had 4 In at 2.56 Å.", "These energies put the crystal 4 meV per atom above its competing phases of other formulas, which is within the functional's error, so it is taken as level with them, which narrows the chemical potentials' range or fixes them.", "With the Fermi level at the valence-band top, the formation energy is 2.04 eV at a charge of +3, 3.29 eV at −1, 5.75 eV at −2 and 7.84 eV at −3. By these runs those charges are never stable, and in a larger cell the defect may not keep them.", "With the Fermi level less than 0.75 eV above the valence-band top its energy is below zero, so it would form until it had pushed the Fermi level back.", "The remaining notes are on the crystal's structure and ground state.", "At its size, the gap in r²SCAN+rVV10 is typically 20 to 40% too narrow, by our tests, and can be under half the real one."]}, "run_times": {"this_property": ["Our DFT code, r²SCAN single point, 2 runs (8 atoms): 5 s (54 k-points) and 9 s (256 k-points) on 4 vCPUs (AMD EPYC).", "Our DFT code, r²SCAN single point with band energies, 3 runs (8 atoms): from 7 s (108 k-points, bands at 3 k-points) to 14 s (108 k-points, bands at 51 k-points) on 4 vCPUs (AMD EPYC), summing to 28 s.", "Our DFT code, HSE06 single point (8 atoms, 5×5×5 k-mesh): 20 s on 16 vCPUs (AMD EPYC).", "Our DFT code, r²SCAN DFPT Γ-point phonons, permittivity and Born charges with their ground state (8 atoms, 108 k-points, 108-point k-mesh for the density and further k-points of its own for the field's response): 34 s on 16 vCPUs (AMD EPYC).", "pydefect, finite-size charge corrections, 25 runs: 2 to 4 s each on 4 vCPUs, summing to 59 s.", "Its runs, timed or not, include those on the perfect crystal, and any on an element, but not those behind its hull of competing phases."]}}